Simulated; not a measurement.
{"formula": "SrCuSeF", "space_group": "P4/nmm", "property": "band gap", "method": {"name": "HSE06, without phonons or spin–orbit coupling, but for the values that name the coupling", "program": "dft", "known_error": "In our tests on 80 compounds of Cu or Ag, HSE06 missed the measured gap by 0.35 eV on average, and was usually too narrow."}, "structure": {"origin_choice": 2, "cell": {"a": 4.051, "c": 8.842}, "sites": [["Sr", "2c", 0.25, 0.25, 0.3392], ["Cu", "2a", 0.75, 0.25, 0], ["Se", "2c", 0.25, 0.25, 0.8317], ["F", "2b", 0.75, 0.25, 0.5]], "relaxed_in": "r²SCAN", "starting_structure": "a calculated one from the Materials Project"}, "values": {"band_gap_eV": 2.49, "gap_type": "direct", "valence_top_at": "Γ", "conduction_bottom_at": "Γ", "least_direct_gap_eV": 2.49, "band_gap_with_spin_orbit_eV": 2.45}, "measured": ["The measured optical gap is 2.8 eV, at an unstated temperature, by optical transmission, on a film, taken here to be of the form with space group P4/nmm (Kitabayashi, 2015).", "A measured optical gap includes the effect of vibrations, which usually narrow it, by as much as 1 eV in the widest gaps. The exciton's binding lowers it too, and only some calculations include that. It can lie above a calculated one where the gap is indirect or forbidden, or where it is read from a Tauc plot, which depends on the kind of transition that is assumed."], "ground_state": {"method": "r²SCAN", "program": "dft", "energy_above_hull_meV_per_atom": 0, "band_gap_eV": 1.75, "magnetic_order": "none"}, "notes_on_the_results": {"notes": ["The gap with spin–orbit coupling is HSE06's, less the 0.04 eV that the coupling takes from the gap in r²SCAN on this structure."]}, "run_times": {"this_property": ["HSE06 single point (8 atoms, 64 k-points): 13 s on 16 vCPUs (AMD EPYC).", "r²SCAN+SOC single point with band energies (8 atoms, 64 k-points, with a search for the band edges): 83 s on 16 vCPUs (Intel Xeon).", "Together these used 26 vCPU-minutes.", "Of these, the runs added for a study of the band edges with spin–orbit coupling used 22 vCPU-minutes."]}}